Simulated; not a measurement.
{"formula": "BaTaVO6", "space_group": "P3", "property": "Seebeck coefficient against doping and temperature", "of": {"carriers": "electrons"}, "method": {"name": "Boltzmann equation at a constant relaxation time, on HSE06's bands with spin–orbit coupling, as our own script fitted them to its levels and r²SCAN's", "program": "The DFT code and BoltzTraP2 26.3.1", "known_error": "In our only tests with gaps over 1 eV in r²SCAN, on three oxides and TiCoSb, whose gaps reach 2.2 eV, it fell short of all 14 measured coefficients, typically by a third."}, "notes": ["BoltzTraP2 interpolated the bands from 84 k-points that symmetry leaves distinct, and misses further points near the edges by about 2 meV.", "Each mass is that of one parabolic band with as many electrons and the same conductivity or Seebeck coefficient.", "The values without an axis are for grains of all orientations side by side.", "While one sign of carrier conducts, the coefficient depends on how the relaxation time changes with energy, and not on its length. The second set of values has scattering in proportion to the density of states, which in doped crystals missed measurements by more, nearly always falling short, and sometimes had the wrong sign.", "Doping only moves the Fermi level in the static crystal's bands, which is crude at 10²¹ per cm³. Phonon drag and polarons are left out, and whether the crystal can be so doped or so heated isn't calculated.", "The remaining notes are on the crystal's structure and ground state.", "In our tests on thirteen oxides of pentavalent V, the gap in r²SCAN was from 13% narrower than the measured one to 30% wider, and more often wider."], "caution": "Some of these results are doubtful; see the notes after them.", "structure": {"cell": {"a": 5.196, "c": 5.696}, "sites": [["Ba", "1a", 0, 0, 0], ["Ta", "1b", "1/3", "2/3", 0.4582], ["V", "1c", "2/3", "1/3", 0.5405], ["O", "3d", 0.398, 0.0158, 0.3049], ["O", "3d", 0.4083, 0.3977, 0.6917]], "relaxed_in": "r²SCAN", "starting_structure": "a calculated one from the Alexandria database"}, "values": {"net_doping_per_cm3": [1e+18, 1e+19, 1e+20, 1e+21], "seebeck_coefficient_microvolt_per_K": {"300 K": [-773, -575, -378, -188], "600 K": [-850, -652, -453, -256], "900 K": [-886, -687, -489, -291]}, "seebeck_coefficient_with_scattering_by_density_of_states_microvolt_per_K": {"300 K": [-676, -478, -281, -98], "600 K": [-789, -591, -393, -198], "900 K": [-845, -647, -448, -252]}, "seebeck_coefficient_by_axis_microvolt_per_K": {"a": {"300 K": [-773, -575, -378, -188], "600 K": [-848, -650, -451, -254], "900 K": [-882, -684, -486, -287]}, "c": {"300 K": [-773, -574, -378, -191], "600 K": [-860, -661, -463, -267], "900 K": [-901, -702, -504, -306]}}, "conductivity_over_relaxation_time_1e18_per_ohm_m_s": {"300 K": [0.0029, 0.029, 0.28, 2.4], "600 K": [0.0013, 0.013, 0.13, 1.2], "900 K": [0.00088, 0.0088, 0.088, 0.84]}, "conductivity_over_relaxation_time_by_axis_1e18_per_ohm_m_s": {"a": {"300 K": [0.0036, 0.036, 0.36, 3.0], "600 K": [0.0017, 0.016, 0.16, 1.5], "900 K": [0.0011, 0.011, 0.11, 1.0]}, "c": {"300 K": [0.0014, 0.014, 0.14, 1.2], "600 K": [0.00068, 0.0068, 0.067, 0.63], "900 K": [0.00048, 0.0048, 0.048, 0.46]}}, "fermi_level_above_the_conduction_band_bottom_eV": {"300 K": [-0.17, -0.11, -0.05, 0.01], "600 K": [-0.42, -0.3, -0.18, -0.06], "900 K": [-0.68, -0.5, -0.33, -0.14]}, "conductivity_mass_in_electron_masses": {"300 K": [9.7, 9.7, 9.9, 12], "600 K": [21, 21, 21, 23], "900 K": [32, 32, 32, 34]}, "seebeck_mass_in_electron_masses": {"300 K": [8.7, 8.7, 8.7, 8.7], "600 K": [7.9, 7.9, 7.9, 7.7], "900 K": [7.0, 6.9, 6.9, 6.8]}, "highest_power_factor_over_relaxation_time_1e10_W_per_m_K2_s": {"300 K": 8.6, "600 K": 8.1, "900 K": 7.1}, "doping_at_that_power_factor_per_cm3": {"300 K": 1e+21, "600 K": 1e+21, "900 K": 1e+21}, "seebeck_coefficient_at_that_power_factor_microvolt_per_K": {"300 K": -188, "600 K": -256, "900 K": -291}, "gap_of_these_bands_eV": 4.06}, "ground_state": {"method": "r²SCAN", "program": "dft", "energy_above_hull_meV_per_atom": 78, "magnetic_order": "none"}, "notes_on_the_results": {"notes": ["The electrons are so heavy that they may hop rather than move in bands, which the calculation assumes.", "The bands are r²SCAN's, corrected by a fit to HSE06's own levels at 44 k-points. Near the edges the fit misses a point that is left out of it by about 4 meV, on average.", "The bands have a gap of 4.06 eV, against a gap of 2.91 eV in r²SCAN with spin–orbit coupling.", "Within 0.3 eV of their bottom, the conduction bands have minima at a point near k = (0.67, −0.33, 0.15) (2 valleys), at Γ (one valley, 0.04 eV higher), at a point near k = (0.46, −0.27, 0.03) (2 valleys, in one spin–orbit branch, 0.13 eV higher), at a point near k = (0.3, 0.18, 0.01) (2 valleys, in one spin–orbit branch, 0.14 eV higher) and further off at other points. Here k is in the reciprocal axes of the conventional cell. Valleys with a barrier of under 15 meV between them count as one. Where the coupling parts the spins, a valley that is named for a point may lie beside it.", "The highest power factor is sought among the dopings of 10¹⁷ to 10²¹ per cm³ that give the coefficient the carriers' own sign, and leave the Fermi level within 0.5 eV of the gap. At 300, 600 and 900 K it is still rising at one of those limits."]}, "run_times": {"this_property": ["r²SCAN+SOC single point with band energies, 4 runs (9 atoms, 81 k-points): from 11 s (bands at 14 k-points) to 17 s (bands at 60 k-points) on 16 vCPUs (Intel Xeon), summing to 60 s.", "Gaussian-process model of a hybrid's correction to the bands, 3 runs: 1 to 2 s each on 4 vCPUs (AMD EPYC), summing to 5 s.", "HSE06+SOC single point with band energies, 2 runs (9 atoms, 4×4×4 k-mesh, light settings): 4.0 min (bands at 12 k-points) and 4.4 min (bands at 18 k-points) on 16 vCPUs (Intel Xeon).", "BoltzTraP2, band interpolation and Boltzmann transport (9 atoms, 18 bands, 84 irreducible k-points): 11 s on 4 vCPUs (AMD EPYC).", "BoltzTraP2, band interpolation and search for valleys (9 atoms, 18 bands, 84 irreducible k-points): 4 s on 4 vCPUs (AMD EPYC).", "Together these used 2.5 vCPU-hours."]}}